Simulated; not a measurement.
{"formula": "BiMg2O2(AsO4)", "space_group": "Cmcm", "property": "elastic stiffness", "method": {"name": "r²SCAN, from the stresses under small strains with the atoms relaxed, at 0 K", "program": "dft", "known_error": "In our tests of r²SCAN on semiconductors and insulators without moments, the bulk modulus was typically 6% from the measured one (167 crystals), and the shear modulus 4%, mostly too high (57)."}, "notes": ["The values leave out spin–orbit coupling.", "The remaining notes are on the crystal's structure and ground state.", "With spin–orbit coupling a gap in r²SCAN is usually too narrow, so it needn't be nearer the real one than the gap without."], "caution": "Some of these results are doubtful; see the notes after them.", "structure": {"cell": {"a": 7.895, "b": 12.276, "c": 5.4}, "sites": [["Bi", "4c", 0, 0.093, 0.25], ["Mg", "8g", 0.1951, 0.4081, 0.25], ["As", "4c", 0, 0.6982, 0.25], ["O", "8e", 0.1696, 0, 0], ["O", "8f", 0, 0.3825, 0.0051], ["O", "8g", 0.1759, 0.7729, 0.25]], "relaxed_in": "r²SCAN", "starting_structure": "a calculated one from the Materials Project"}, "values": {"bulk_modulus_GPa": null, "shear_modulus_GPa": null, "young_modulus_GPa": null, "poisson_ratio": null, "elastically_stable": null, "elastic_constants_GPa": null, "density_g_per_cm3": 5.44}, "ground_state": {"method": "r²SCAN", "program": "dft", "energy_above_hull_meV_per_atom": 12, "magnetic_order": "none"}, "notes_on_the_results": {"notes": ["A strain of about 1% moves atoms by up to 0.42 Å, too far for the stresses to be taken as linear in it, so there are no reliable elastic constants. The crystal is very soft along that motion, or unstable. Atoms of the site O3, counting that element's sites in the structure's order, move furthest, one of them roughly along [1−10], under the strain ε₃ = +1%, ε₆ = −1.5% (x along a and y in the plane of a and b).", "A linear fit to the stresses all the same gives, in GPa, C₁₁ = 180, C₁₂ = 49.2, C₁₃ = 54.2, C₂₂ = 123, C₂₃ = 44.6, C₃₃ = 254, C₄₄ = 24.7, C₅₅ = 40.7, C₆₆ = 19.0 (atoms relaxed under strains of about 1%, x along a and y in the plane of a and b). Hill's mean of those gives a bulk modulus of 91.0 GPa and a shear modulus of 38.7 GPa. These numbers may be far off, and don't count as results.", "The remaining notes are on the crystal's structure and ground state.", "Without spin–orbit coupling, a wide gap in r²SCAN of an oxide of Bi is typically within about 10% of the measured edge of absorption."]}, "run_times": {"this_property": ["r²SCAN relaxation in a fixed cell for the elastic constants, 6 runs (20 atoms, 72 k-points): from 15 s (5 steps) to 32 s (9 steps) on 16 vCPUs, summing to 2.2 min."]}}